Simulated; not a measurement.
{"formula": "CsNa3I4", "space_group": "Cmmm", "property": "spin–orbit splittings at the band edges", "method": {"name": "r²SCAN with spin–orbit coupling", "program": "dft", "known_error": "In our tests on 11 semiconductors with no atom heavier than tellurium, r²SCAN's split-off energies were typically 5% under the measured ones (in Carrier and Wei, arXiv:cond-mat/0403409), while its gaps are usually too narrow, and its spin splittings have had only one test against measurement (Sakano et al., arXiv:1205.3005)."}, "notes": ["The bands, and so the gap, were made self-consistent with spin–orbit coupling, with no atom moved.", "The crystal has an inversion, which with time reversal keeps every level twofold, so no band's spins are split.", "The remaining notes are on the crystal's structure and ground state.", "The gap of a halide in r²SCAN+rVV10 is typically 25 to 35% too narrow, by our tests.", "With spin–orbit coupling a gap in r²SCAN+rVV10 is usually too narrow, so it needn't be nearer the real one than the gap without."], "caution": "Some of these results are doubtful; see the notes after them.", "values": {"r²SCAN_gap_without_the_coupling_eV": 4.02, "r²SCAN_gap_with_the_coupling_eV": 3.73, "valence_top_at": "Γ", "conduction_bottom_at": "Γ", "valence_spin_splitting_meV": 0, "valence_spin_splitting_coefficient_α_eV_Å": 0, "conduction_spin_splitting_meV": 0, "conduction_spin_splitting_coefficient_α_eV_Å": 0}, "structure": {"cell": {"a": 9.747, "b": 13.562, "c": 4.702}, "sites": [["Cs", "2a", 0, 0, 0], ["Na", "2b", 0.5, 0, 0], ["Na", "4f", 0.25, 0.25, 0.5], ["I", "4h", 0.2842, 0, 0.5], ["I", "4i", 0, 0.2667, 0]], "relaxed_in": "r²SCAN+rVV10", "starting_structure": "a calculated one from the Alexandria database"}, "ground_state": {"method": "r²SCAN+rVV10", "program": "dft", "energy_above_hull_meV_per_atom": 67, "magnetic_order": "none"}, "notes_on_the_results": {"notes": ["Without the coupling, the valence edge at Γ has three levels within 81 meV. With it, the second pair of levels there lies 44 meV lower than the first, and the third 336 meV lower. The closest fit to one threefold level has a split-off energy of 308 meV. That doesn't count as a value, since without the coupling another level lies only 238 meV beyond them, and may be among those pairs.", "Without the coupling, the conduction edge isn't a threefold level that lies clear of the other bands, so it gets no split-off energy."]}, "run_times": {"this_property": ["r²SCAN single point, 2 runs (8 atoms): 7 s (32 k-points) and 10 s (120 k-points) on 4 vCPUs (Intel Xeon).", "r²SCAN single point with band energies, 2 runs (8 atoms, 32 k-points): 6 s (bands at 4 k-points) and 16 s (bands at 64 k-points) on 4 vCPUs (Intel Xeon).", "r²SCAN+SOC single point with band energies (8 atoms, 32 k-points, with a search for the band edges over many further k-points): 15 s on 16 vCPUs (Intel Xeon).", "Together these used 6.6 vCPU-minutes."]}}